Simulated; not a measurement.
{"formula": "Li2PaZrS4", "space_group": "P2/m", "property": "magnetic ground state among collinear orders", "method": {"name": "r²SCAN", "program": "dft", "known_error": "On compounds of Ce, Yb and the actinides in our tests, it told rightly whether a magnet has a net moment or is an antiferromagnet in 29 of 41, and gave moments to 30 of 43 that have no magnetic order. Its competing phases and elements may have used any of our builds. Put on one zero, their energies agreed within 0.13 meV per atom in nine of ten, but about one magnetic run in fifty ended in another state."}, "notes": ["The moments are spins alone, and a site's is that within a sphere whose radius is about 0.4 of its atom's shortest bond.", "The values with spin–orbit coupling rest on a further run, with no atom moved and the spins started along c. All the others leave it out.", "Few compounds of Pa have been made, so a missing competing phase is likelier than usual.", "A partly filled 5f shell has several states in r²SCAN, and a calculation can end in one that is up to 0.1 eV per atom above the lowest, with another gap and another ranking of the magnetic orders. In our tests, r²SCAN's volumes for metals with moments on uranium, plutonium or americium ran from 6% too small to 15% too large.", "DFT can miss strong correlation in the 5f bands of protactinium, so the real states at the Fermi level may be quite different.", "r²SCAN can give a metal moments that are too large, or that the real one lacks, and can choose the wrong order."], "caution": "Some of these results are doubtful; see the notes after them.", "structure": {"cell": {"a": 6.473, "b": 3.727, "c": 6.689, "beta": 108.56}, "sites": [["Li", "1a", 0, 0, 0], ["Li", "1e", 0.5, 0.5, 0], ["Pa", "1f", 0, 0.5, 0.5], ["Zr", "1g", 0.5, 0, 0.5], ["S", "2m", 0.2652, 0, 0.7611], ["S", "2n", 0.261, 0.5, 0.2509]], "relaxed_in": "r²SCAN", "starting_structure": "a calculated one from the Alexandria database"}, "values": {"magnetic_order": "antiferromagnetic", "kind_of_order_is_decided_in_this_method": true, "net_moment_μB_per_formula_unit": 0.0, "site_moments_μB": {"Pa": [0.99, -0.99], "Zr": [0.37, -0.37]}, "with_spin_orbit": {"sizes_of_spin_moments_μB": {"Pa": 0.93, "Zr": 0.38}}, "without_it_on_the_same_k_points": {"sizes_of_spin_moments_μB": {"Pa": 1.01, "Zr": 0.39}}, "list_of_orders": [{"order": "spins opposed in none of the Pa–Pa pairs at 3.72 Å, none at 6.47 Å and half at 6.70 Å", "energy_meV_per_magnetic_atom": -2.9}, {"order": "the ground state's order (spins opposed in none of the Pa–Pa pairs at 3.72 Å, none at 6.47 Å and all at 6.70 Å)", "energy_meV_per_magnetic_atom": -2.8}, {"order": "parallel spins", "energy_meV_per_magnetic_atom": 0}, {"order": "spins opposed in none of the Pa–Pa pairs at 3.72 Å, half at 6.47 Å and none at 6.70 Å (0.3 μB on only half of the Zr)", "energy_meV_per_magnetic_atom": 26}, {"order": "spins opposed in all of the Pa–Pa pairs at 3.72 Å, all at 6.47 Å and none at 6.70 Å (0.8 μB on Pa and no moment on Zr)", "energy_meV_per_magnetic_atom": 70}]}, "ground_state": {"method": "r²SCAN", "program": "dft", "energy_above_hull_meV_per_atom": 39}, "notes_on_the_results": {"notes": ["By their coarse meshes of k-points, the list's energies can be several meV off.", "The moments on protactinium are the spins alone, without the orbital moment, which opposes the spin and is usually as large or larger. The real moments on protactinium, and their order, may be quite different, and in many such metals they vanish.", "Spins are parallel out to 6.47 Å, and opposed in all of the Pa–Pa pairs at 6.69 Å and in none at 7.45 Å. The spins form alternating (001) layers, 6.3 Å apart.", "This is the lowest state found from 13 collinear starts. The list's distances and energies, per Pa, are from rougher runs with fewer k-points, on the structure relaxed from parallel spins. With the two compared states relaxed and with the full k-points, this state lies 5.8 meV per Pa below parallel spins. The order that is lowest in the list has no final run to set against this one, so the pattern of the opposed spins is in doubt. The list leaves out further states, from +48 up."]}}